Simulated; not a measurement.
{"material": "amorphous P₁₅Si₅Te₅₀S₃₀", "nominal_atomic_percent": {"P": 15.0, "S": 30.0, "Si": 5.0, "Te": 50.0}, "how_its_cells_were_made": "A learned potential (a NEP) cooled 6 melts of about 100 atoms (starting temperature 1200 K) at 0.7 K/ps, under 0.3 GPa, and another, PET-MAD, annealed them. VASP, in r²SCAN+rVV10 without spin, then relaxed each glass's atoms and volume at 0 K. The melts were cooled under a load, which was chosen to bring six trial glasses near their measured densities. So fast a quench leaves more disorder than a real glass has, and the composition may really crystallise or unmix.", "caution": "Some of these results are doubtful; see the notes after them.", "cell": "Number 5 of 6. One cell's values scatter about the glass's.", "atoms_in_the_cell": {"P": 14, "S": 29, "Si": 5, "Te": 48}, "structure": {"method": "A learned potential's quench, last relaxed in r²SCAN+rVV10 by our DFT code.", "cubic_cell_side_angstrom": 14.35, "positions_angstrom": {"P": [[9.77, 1.66, 11.68], [8.17, 13.66, 12.84], [13.37, 3.86, 4.84], [10.29, 13.91, 6.06], [0.21, 4.91, 3.24], [3.88, 0.59, 12.91], [10.6, 1.0, 8.47], [0.23, 2.1, 1.1], [7.57, 1.09, 7.6], [2.1, 3.76, 3.24], [7.2, 7.95, 13.79], [11.68, 1.26, 5.55], [10.13, 0.26, 13.43], [5.12, 5.33, 9.36]], "S": [[11.55, 4.89, 4.42], [11.33, 0.78, 10.47], [0.66, 6.58, 9.82], [9.16, 7.75, 13.58], [2.04, 3.39, 8.89], [2.9, 3.59, 5.08], [9.07, 2.5, 8.37], [9.03, 4.99, 11.02], [12.29, 1.9, 7.57], [11.65, 5.69, 8.83], [13.69, 3.95, 11.2], [1.46, 1.78, 2.86], [5.86, 6.44, 11.09], [14.01, 4.85, 6.56], [3.17, 4.64, 1.8], [13.89, 4.14, 1.43], [2.82, 4.47, 11.85], [6.88, 5.69, 8.19], [3.16, 0.89, 10.89], [13.01, 0.87, 1.17], [11.95, 7.01, 11.77], [5.28, 2.18, 13.22], [5.48, 3.28, 9.95], [8.38, 0.46, 5.73], [9.33, 1.44, 0.65], [8.01, 0.58, 11.12], [4.9, 13.13, 12.69], [9.04, 7.98, 9.74], [1.22, 2.08, 13.77]], "Si": [[7.72, 6.33, 10.04], [13.1, 5.82, 10.39], [10.41, 6.47, 10.39], [3.43, 2.96, 10.46], [1.22, 4.61, 10.45]], "Te": [[7.11, 10.85, 5.24], [3.3, 6.2, 6.13], [1.1, 10.85, 8.19], [11.69, 7.9, 6.1], [3.41, 13.2, 6.71], [11.88, 9.47, 0.33], [8.07, 8.24, 5.58], [6.05, 5.93, 0.59], [1.42, 10.62, 1.76], [11.5, 8.87, 3.42], [1.13, 7.21, 13.71], [4.84, 0.08, 4.71], [10.57, 13.56, 3.56], [8.92, 12.18, 9.03], [5.46, 12.51, 10.33], [3.21, 7.38, 3.38], [13.85, 13.11, 13.45], [6.56, 9.86, 1.13], [3.26, 9.91, 4.74], [6.16, 10.1, 11.48], [12.43, 12.01, 1.25], [3.75, 8.85, 7.31], [6.46, 5.68, 3.46], [3.6, 8.8, 11.03], [2.11, 13.05, 0.72], [0.17, 7.26, 6.04], [8.89, 11.27, 0.71], [11.61, 10.7, 6.34], [6.79, 10.53, 8.01], [14.11, 10.46, 12.38], [9.0, 7.27, 3.18], [1.12, 0.44, 6.81], [10.65, 3.23, 2.86], [11.34, 10.84, 9.1], [10.33, 5.13, 0.77], [8.06, 3.68, 0.15], [0.42, 10.45, 5.3], [3.17, 8.74, 0.5], [14.07, 13.2, 8.66], [5.85, 2.54, 6.44], [7.74, 3.3, 4.22], [9.08, 11.36, 12.16], [13.72, 7.64, 1.46], [13.24, 13.8, 4.74], [5.04, 2.07, 1.29], [4.55, 12.57, 2.46], [6.67, 14.21, 1.69], [2.15, 11.17, 11.05]]}}, "density": {"method": "The volume that VASP's r²SCAN+rVV10 gave after the learned potential's quench.", "known_error": "It was about 4% under the measured density in 32 chalcogenide glasses and films.", "g_per_cm3": 4.29}, "thermal_conductivity": {"method": "Calculated by the harmonic theory of Allen and Feldman, in r²SCAN+rVV10 without spin, by our plane-wave PAW DFT code. That relaxed the cell's atoms again at its volume, to 0.003 eV/Å, and found its force constants by perturbation theory, at 300 eV and Γ. They were interpolated to 4×4×4 wavevectors, with the long-ranged forces of the Born charges. A mode's diffusivity sums its couplings to the others by the heat flux, and we gave that sum's delta function a Gaussian's standard deviation of 0.43 meV, which is four spacings of the lower half of the modes. The modes have Bose–Einstein statistics, and the structure is frozen at every temperature. Anharmonicity, the long free paths of sound waves, any electrons' heat and a film's interfaces are left out.", "known_error": "It usually reads low, and it failed its check on changes. For about 35 chalcogenide glasses and films at room temperature, it gave a median of about 0.75 of the measured value, and 0.6 to 1.15 for eight in ten. Most bulk selenides read about 0.7, as did Ge₂Sb₂Te₅, the best-measured film, while one laboratory's films and two Te-rich glasses mostly read high. It followed the changes among bulk Ge–Ga–Se glasses, but among like tellurides it did worse than assuming none. Other temperatures are unchecked, and many such glasses soften or crystallise below 600 K.", "at_300_k_w_per_m_k": 0.159, "along_x_y_and_z_at_300_k_w_per_m_k": [0.227, 0.121, 0.129], "by_temperature_w_per_m_k": {"100 K": 0.14, "150 K": 0.15, "200 K": 0.155, "250 K": 0.157, "300 K": 0.159, "400 K": 0.161, "500 K": 0.162, "600 K": 0.162}}, "dielectric_response": {"method": "Perturbation theory in r²SCAN+rVV10 by our DFT code, on one shifted k-point, with the ions' part from the harmonic modes at Γ. One soft mode can dominate that part in a cell.", "known_error": "These weren't checked against measurements, and defect levels in a quenched cell's gap can inflate them. In 99 chalcogenide cells the electronic constant was a median 6% above that of a method in VASP, and the static one 9%. In this cell, the program warned that the k-points may be too few for this response.", "electronic_dielectric_constant": 12.5, "static_dielectric_constant": 26.2, "mean_born_charges_e": {"P": 1.28, "S": -1.55, "Si": 2.77, "Te": 0.28}}, "notes_on_the_results": {"caution": ["Some or all of this glass's cells have partly unmixed, into domains about as wide as a cell. So the values can depend on the cell's size, and needn't be a uniform glass's. "]}, "run_times": ["r²SCAN+rVV10 relaxation, perturbation theory with a field and Allen–Feldman sums in our DFT code (96 atoms): 659 s on 16 vCPUs (AMD EPYC)."]}